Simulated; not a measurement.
{"material": "amorphous SiO₂/largely crystalline HfO₂ with an oxide layer of 75% Ti and 25% Ce", "family": "dipole layers between amorphous silica and largely crystalline hafnia", "design": {"dopant": "Ti", "codopant": "Ce", "share": 25}, "added_cations_1e14_per_cm2": {"Ce": 1.81, "Ti": 5.44}, "method": "Learned potentials made this structure. NEP89 quenched the two films, and PET-MAD relaxed them, and then, with every mass set to 25 u, melted the middle of the stack at 5000 K, held it at 3200 K for 4.5 ps, cooled it to 1400 K in 9 ps and then to 100 K, and relaxed it. r²SCAN at 500 eV (PAW, Γ point, dipole correction) then relaxed it for up to 12 steps, towards 0.12 eV/Å. Atoms tagged 0 stayed where the potentials put them, and those tagged 2 moved as one body. The undoped stacks' and crystalline oxides' values were calculated beforehand in the DFT code, with the same PAW files. A threshold shift is the vacuum step of a blank, which is the same stack with a layer of HfO₂, less this stack's.", "check_against_measurements": "This method missed its check: for six elements, differences between mean shifts were 0.32 V off, where 0.25 was allowed and predicting no change gives 0.44. That supports a large change's direction, and not its size. The other quantities are unchecked. No measured shift was compared for Ce. Measured with Ti alone, in other stacks: about +0.25 V for 1 nm of its oxide (Maeng et al., Applied Physics Letters 96, 082905, 2010).", "limits": "There is no silicon channel, gate metal or fixed charge, and the layer was put at the interface by hand. The potentials have no explicit long-range electrostatics. PET-MAD's energies favour large dipoles more than r²SCAN's do, so it probably exaggerates differences between layers. The slab's free faces can set its gap. The melt's height is fixed by an assumed volume for each oxide, which the added thickness mostly repeats.", "note": "This is one small glass. Its step scatters from glass to glass by 0.6 to 1.2 V, depending on the layer, so only the mean of many is a prediction. A state's shares are as the DFT code divides it among the atoms, and another division would give other shares.", "zero_of_the_shifts": "The blank only adds HfO₂ to HfO₂, which should shift nothing, yet its vacuum step lies 0.26 ± 0.05 V from that of the stack with no layer, for an unknown cause. So the zero of these shifts is unsure by about that much, and those from the blank were mostly more negative than the measured ones.", "threshold_shift_of_all_cells_V": {"mean": -0.278, "standard_error": 0.061, "cells": 122, "mean_from_the_stack_with_no_layer": -0.015}, "r2SCAN": {"vacuum_step_hafnia_less_silica_eV": -1.297, "slab_gap_eV": 1.839, "highest_filled_state_shares": {"Si": 0.0, "O": 0.95, "Hf": 0.04, "Ti": 0.0, "Ce": 0.0}, "lowest_empty_state_shares": {"Si": 0.0, "O": 0.05, "Hf": 0.01, "Ti": 0.0, "Ce": 0.94}, "threshold_shift_V": 0.03, "largest_force_left_eV_per_angstrom": 0.069, "dopants": {"Ce": {"effective_coordination_number": 4.56, "oxygen_bond_angstrom": 2.183, "share_of_its_oxygens_on_Si": 0.08, "share_of_its_oxygens_on_Hf": 0.75}, "Ti": {"effective_coordination_number": 4.41, "oxygen_bond_angstrom": 1.87, "share_of_its_oxygens_on_Si": 0.38, "share_of_its_oxygens_on_Hf": 0.38}}, "Si_O_Si_bridges": 43, "oxygens_on_one_Si": 10, "O_O_bonds": 0}, "structure_from_the_learned_potentials": {"cell_angstrom": [10.5, 10.5, 29.0], "elements": "Si O Si O O O O O O Si O O Si O O O Si O O O Si O O O Si O O O O O Si O Si Si Si Si Si Si O O O O O Si Si O O O Si O O Si O Si Si O O Si O Si O O O O Si O O O O O Si O O O O Hf O O O O Hf O O Hf O Hf Hf O O O O O Hf O Hf O Hf O Hf Hf Hf O Hf O Hf O Hf O Hf O O Hf O O Hf O Hf O O O O O O Hf Hf Hf Hf O O O O Hf O O O O O O O O O Hf O O Ti O O O O Ti O O Ce O O O O O Ti O O Ti O Ti O Ti O Ce", "tags": "110101100111101110000000111110101111000111001001001010011001101110010001122221121222121211112112111212122211222112112211121112211222222211112212111111111111111111111111", "positions_angstrom": [[1.11, 2.604, 14.381], [1.346, 1.592, 15.644], [9.562, 9.841, 6.559], [0.317, 8.613, 12.142], [8.583, 8.67, 5.95], [9.568, 2.89, 11.432], [5.127, 0.302, 11.643], [3.155, 3.699, 8.114], [9.185, 4.072, 5.854], [2.977, 3.492, 12.536], [2.982, 0.271, 10.006], [10.1, 0.367, 10.966], [7.611, 7.65, 9.827], [2.905, 9.26, 7.846], [3.471, 8.253, 10.164], [5.925, 3.207, 10.249], [2.54, 9.323, 9.418], [1.441, 1.63, 7.549], [7.373, 2.01, 6.033], [2.531, 6.176, 7.564], [7.741, 3.559, 6.485], [5.068, 5.57, 7.843], [2.299, 7.861, 5.623], [6.284, 1.317, 8.305], [3.51, 0.457, 11.528], [1.179, 2.76, 9.835], [8.769, 8.761, 10.252], [1.687, 4.176, 11.802], [8.004, 0.727, 12.528], [8.574, 0.166, 7.575], [1.544, 8.991, 13.163], [7.752, 3.458, 8.14], [4.492, 7.111, 10.634], [6.956, 2.481, 9.209], [5.798, 3.639, 11.82], [8.898, 1.387, 11.332], [7.122, 0.737, 7.048], [2.515, 6.272, 5.946], [0.587, 4.054, 7.569], [4.518, 7.046, 12.258], [5.975, 2.461, 12.957], [3.825, 5.758, 9.937], [2.121, 0.061, 5.645], [1.067, 1.28, 5.98], [7.961, 5.951, 12.295], [4.037, 5.784, 5.469], [10.129, 0.573, 5.646], [0.96, 9.034, 9.69], [3.575, 5.255, 8.398], [0.416, 9.106, 7.07], [3.247, 2.003, 11.923], [7.108, 8.424, 6.649], [6.911, 4.728, 12.138], [5.492, 5.781, 6.283], [1.964, 9.177, 6.52], [6.03, 7.529, 10.243], [1.014, 9.99, 14.315], [1.657, 3.068, 8.286], [7.347, 8.009, 8.209], [0.693, 2.931, 11.411], [8.286, 6.374, 10.711], [6.373, 9.893, 6.49], [4.353, 4.269, 12.233], [2.568, 3.406, 14.114], [10.25, 9.262, 10.752], [0.985, 2.749, 5.271], [1.237, 5.369, 5.398], [7.936, 1.586, 10.085], [6.233, 7.219, 6.017], [6.572, 4.59, 5.957], [0.334, 4.105, 5.968], [2.086, 7.664, 13.957], [7.639, 1.691, 20.014], [2.347, 8.3, 21.908], [0.584, 3.367, 23.723], [4.096, 7.186, 22.195], [5.841, 5.78, 21.709], [0.58, 1.728, 20.059], [4.115, 1.73, 19.994], [7.6, 0.56, 23.66], [7.81, 2.974, 18.1], [4.092, 3.371, 23.722], [0.59, 0.558, 23.666], [4.09, 1.935, 22.197], [5.502, 9.777, 17.575], [0.596, 7.184, 22.202], [9.341, 5.624, 19.554], [7.588, 3.369, 23.719], [7.519, 4.433, 19.45], [6.247, 8.143, 15.677], [7.496, 9.724, 19.496], [2.282, 4.245, 18.029], [9.338, 4.519, 23.296], [7.689, 3.448, 16.087], [5.837, 5.645, 19.576], [2.334, 0.523, 21.712], [9.313, 0.343, 19.57], [9.427, 1.763, 18.092], [9.306, 5.031, 15.49], [2.338, 4.518, 23.297], [2.378, 0.369, 19.623], [5.84, 3.051, 21.902], [0.601, 8.313, 18.437], [4.088, 5.81, 23.663], [0.586, 1.933, 22.194], [4.102, 8.618, 23.723], [5.836, 0.454, 19.48], [0.57, 6.937, 20.093], [5.841, 4.52, 23.291], [7.595, 8.619, 23.721], [5.846, 8.303, 21.9], [3.951, 8.232, 18.324], [0.552, 4.41, 19.895], [9.339, 5.779, 21.716], [2.321, 5.566, 19.614], [2.224, 7.02, 18.197], [9.349, 9.771, 23.292], [9.349, 8.301, 21.908], [4.034, 6.968, 20.024], [2.313, 1.759, 18.173], [5.504, 9.343, 13.703], [0.6, 8.616, 23.729], [2.328, 9.628, 17.956], [3.99, 3.04, 18.254], [0.64, 3.026, 18.434], [7.591, 1.935, 22.19], [5.849, 9.768, 23.292], [7.63, 6.88, 20.023], [0.602, 9.718, 19.884], [5.843, 0.526, 21.709], [7.587, 5.812, 23.668], [7.596, 7.186, 22.196], [4.092, 0.56, 23.665], [2.337, 3.047, 21.911], [9.344, 0.526, 21.705], [2.332, 5.775, 21.713], [0.586, 5.918, 15.775], [4.163, 4.454, 19.768], [5.466, 5.719, 14.662], [3.53, 10.12, 15.529], [0.59, 5.808, 23.673], [2.347, 9.769, 23.297], [5.413, 4.718, 17.46], [9.338, 3.053, 21.903], [1.802, 10.327, 15.915], [5.764, 7.18, 18.211], [1.008, 8.495, 16.322], [5.95, 2.03, 18.094], [4.117, 2.656, 16.248], [5.758, 6.278, 16.362], [9.528, 7.016, 18.111], [7.185, 7.284, 12.878], [7.745, 8.256, 17.819], [4.145, 9.707, 19.762], [10.362, 3.483, 14.868], [8.931, 5.55, 13.537], [2.724, 9.838, 12.409], [9.556, 4.312, 17.798], [1.958, 7.085, 15.705], [9.492, 9.573, 17.9], [6.169, 0.842, 15.005], [5.622, 7.446, 13.656], [7.642, 6.184, 16.429], [5.326, 9.817, 15.649], [3.851, 7.259, 16.344], [6.267, 0.538, 13.051], [0.852, 2.021, 12.847], [5.711, 3.178, 15.29]]}, "structure_after_r2SCAN": {"cell_angstrom": [10.5, 10.5, 29.0], "elements": "Si O Si O O O O O O Si O O Si O O O Si O O O Si O O O Si O O O O O Si O Si Si Si Si Si Si O O O O O Si Si O O O Si O O Si O Si Si O O Si O Si O O O O Si O O O O O Si O O O O Hf O O O O Hf O O Hf O Hf Hf O O O O O Hf O Hf O Hf O Hf Hf Hf O Hf O Hf O Hf O Hf O O Hf O O Hf O Hf O O O O O O Hf Hf Hf Hf O O O O Hf O O O O O O O O O Hf O O Ti O O O O Ti O O Ce O O O O O Ti O O Ti O Ti O Ti O Ce", "tags": "110101100111101110000000111110101111000111001001001010011001101110010001122221121222121211112112111212122211222112112211121112211222222211112212111111111111111111111111", "positions_angstrom": [[1.183, 2.972, 14.251], [1.361, 2.051, 15.576], [9.562, 9.841, 6.559], [0.335, 8.865, 12.112], [8.583, 8.67, 5.95], [9.561, 3.1, 11.353], [5.178, 0.541, 11.512], [3.155, 3.699, 8.114], [9.185, 4.072, 5.854], [3.018, 3.75, 12.355], [3.066, 0.448, 9.834], [10.081, 0.569, 10.902], [7.593, 7.796, 9.81], [2.905, 9.26, 7.846], [3.408, 8.386, 10.167], [5.896, 3.41, 10.122], [2.532, 9.478, 9.392], [1.441, 1.63, 7.549], [7.373, 2.01, 6.033], [2.531, 6.176, 7.564], [7.741, 3.559, 6.485], [5.068, 5.57, 7.843], [2.299, 7.861, 5.623], [6.284, 1.317, 8.305], [3.574, 0.725, 11.349], [1.173, 2.792, 9.816], [8.741, 8.924, 10.253], [1.7, 4.405, 11.627], [8.11, 0.931, 12.594], [8.574, 0.166, 7.575], [1.587, 9.363, 13.047], [7.752, 3.458, 8.14], [4.449, 7.241, 10.542], [6.908, 2.53, 9.186], [5.834, 3.864, 11.682], [8.911, 1.586, 11.332], [7.122, 0.737, 7.048], [2.515, 6.272, 5.946], [0.587, 4.054, 7.569], [4.448, 7.17, 12.166], [6.045, 2.68, 12.785], [3.802, 5.861, 9.898], [2.121, 0.061, 5.645], [1.067, 1.28, 5.98], [7.97, 6.19, 12.183], [4.037, 5.784, 5.469], [10.129, 0.573, 5.646], [0.944, 9.259, 9.658], [3.575, 5.255, 8.398], [0.416, 9.106, 7.07], [3.285, 2.272, 11.719], [7.108, 8.424, 6.649], [6.949, 4.928, 12.105], [5.492, 5.781, 6.283], [1.964, 9.177, 6.52], [5.988, 7.679, 10.194], [1.063, 10.435, 14.128], [1.657, 3.068, 8.286], [7.347, 8.009, 8.209], [0.692, 3.135, 11.342], [8.284, 6.504, 10.589], [6.373, 9.893, 6.49], [4.414, 4.511, 12.125], [2.637, 3.696, 13.928], [10.229, 9.464, 10.717], [0.985, 2.749, 5.271], [1.237, 5.369, 5.398], [7.827, 1.705, 10.18], [6.233, 7.219, 6.017], [6.572, 4.59, 5.957], [0.334, 4.105, 5.968], [2.251, 8.112, 13.862], [7.85, 2.411, 19.719], [2.586, 9.029, 21.622], [0.823, 4.096, 23.437], [4.335, 7.916, 21.909], [6.081, 6.509, 21.423], [0.815, 2.434, 19.766], [4.378, 2.434, 19.719], [7.839, 1.289, 23.374], [8.01, 3.645, 17.899], [4.331, 4.1, 23.435], [0.83, 1.287, 23.38], [4.329, 2.665, 21.91], [5.673, 10.392, 17.373], [0.835, 7.913, 21.915], [9.563, 6.301, 19.282], [7.827, 4.099, 23.433], [7.788, 5.12, 19.257], [6.725, 8.712, 15.643], [7.726, 10.45, 19.225], [2.534, 4.929, 17.749], [9.578, 5.248, 23.01], [7.906, 3.971, 15.837], [6.076, 6.295, 19.339], [2.574, 1.252, 21.425], [9.56, 1.044, 19.295], [9.643, 2.449, 17.83], [9.513, 5.511, 15.31], [2.577, 5.248, 23.01], [2.595, 1.059, 19.351], [6.079, 3.78, 21.615], [0.82, 8.975, 18.206], [4.328, 6.54, 23.376], [0.825, 2.662, 21.908], [4.342, 9.348, 23.437], [6.042, 1.134, 19.203], [0.858, 7.632, 19.803], [6.08, 5.25, 23.004], [7.835, 9.348, 23.435], [6.086, 9.032, 21.614], [4.196, 8.926, 18.097], [0.783, 5.104, 19.579], [9.578, 6.508, 21.43], [2.557, 6.243, 19.332], [2.504, 7.631, 17.809], [9.588, 10.501, 23.006], [9.589, 9.03, 21.622], [4.24, 7.665, 19.754], [2.578, 2.454, 17.927], [5.538, 9.566, 13.589], [0.84, 9.345, 23.442], [2.525, 10.26, 17.71], [4.239, 3.741, 18.02], [0.883, 3.693, 18.128], [7.83, 2.664, 21.904], [6.088, 10.498, 23.005], [7.87, 7.597, 19.734], [0.838, 10.416, 19.642], [6.083, 1.256, 21.423], [7.826, 6.541, 23.382], [7.835, 7.915, 21.91], [4.332, 1.289, 23.379], [2.576, 3.776, 21.625], [9.584, 1.255, 21.419], [2.572, 6.504, 21.427], [0.808, 6.41, 15.592], [4.364, 5.143, 19.545], [5.574, 6.184, 14.609], [3.62, 10.78, 15.22], [0.829, 6.537, 23.387], [2.587, 10.498, 23.011], [5.764, 5.322, 17.371], [9.577, 3.783, 21.617], [1.93, 10.812, 15.685], [5.985, 7.794, 17.972], [1.144, 9.003, 16.118], [6.168, 2.652, 17.753], [4.304, 3.459, 15.986], [6.166, 6.848, 16.216], [9.754, 7.683, 17.849], [7.154, 7.528, 12.68], [7.963, 8.962, 17.598], [4.35, 10.404, 19.529], [10.506, 3.95, 14.69], [9.016, 5.913, 13.37], [2.744, 10.154, 12.23], [9.751, 4.959, 17.528], [2.131, 7.595, 15.619], [9.75, 10.253, 17.669], [6.193, 1.155, 14.811], [5.566, 7.694, 13.445], [7.94, 6.648, 16.236], [5.348, 10.067, 15.483], [4.245, 8.285, 16.014], [6.323, 0.772, 12.942], [0.873, 2.288, 12.775], [5.973, 3.524, 15.05]]}, "run_times": ["melt and quench of 2 cells with the learned potential PET-MAD, 64 runs (168 atoms): 2,931 to 5,860 s each on 4 vCPUs (AMD EPYC).", "r²SCAN relaxation, 128 runs (168 atoms): 215 to 11,271 s each on 16 vCPUs (AMD EPYC, Intel Xeon).", "HSE06 single point, 4 runs (168 atoms): 455 to 694 s each on 16 vCPUs (AMD EPYC)."]}